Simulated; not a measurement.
{"formula": "OsP4", "space_group": "P-1", "property": "lattice thermal conductivity", "of": {"temperature_K": 300}, "method": {"name": "the phonons' Boltzmann equation with three-phonon, four-phonon and isotope scattering, and wave-like tunnelling between branches, on forces from r²SCAN", "program": "The DFT code, phono3py 4.13 and FourPhonon 1.3, with our own scripts for the force constants", "known_error": "In our test of r²SCAN near 300 K on 44 crystals that are bonded in three dimensions, it lay typically 13% above single crystals' measured values and 50% above polycrystals', and one in ten was off by a factor of 2."}, "notes": ["The conductivity is a mean over directions, for the perfect lattice as it is at 0 K, whether or not that survives to this temperature.", "The force constants were fitted to the forces in 142 randomly displaced supercells, with Born charges found by perturbation theory with r²SCAN.", "The strongest bonds set the cubic forces' share, which says little of a loosely held atom.", "The carriers' medians are weighted by the heat that each mode carries, and that of the free path needn't be the product of the other two. These medians follow whichever modes still carry the heat, so more scattering can raise them.", "Branches are counted from the lowest at each wavevector.", "The phonons' mesh has 539 wavevectors, and a listed mode's share of the heat is that of all its equivalent wavevectors together. The modes nearest Γ also stand for the longer waves that the mesh misses, so their shares, and those of the lowest frequencies, depend on the mesh.", "The grains' walls are taken to scatter every phonon. The values by axis within one grain include tunnelling.", "An element's sites are numbered in the order in which the structure lists them.", "Wavevectors q are in the reciprocal axes of the conventional cell.", "The values leave out spin–orbit coupling.", "The remaining notes are on the crystal's structure and ground state.", "The gap in r²SCAN is typically 20 to 30% too narrow, by our tests."], "structure": {"cell": {"a": 4.735, "b": 7.177, "c": 7.567, "alpha": 111.22, "beta": 90.36, "gamma": 100.45}, "sites": [["Os", "1a", 0, 0, 0], ["Os", "2i", 0.0594, 0.6281, 0.3284], ["P", "2i", 0.1788, 0.1615, 0.7849], ["P", "2i", 0.2057, 0.7037, 0.8767], ["P", "2i", 0.2724, 0.4271, 0.4509], ["P", "2i", 0.3412, 0.9138, 0.5611], ["P", "2i", 0.3915, 0.1701, 0.2311], ["P", "2i", 0.4008, 0.6334, 0.1007]], "relaxed_in": "r²SCAN", "starting_structure": "a calculated one from the Materials Project"}, "values": {"conductivity_W_per_m_K": 27, "conductivity_by_axis_W_per_m_K": {"a": 27, "b": 28, "c": 27}, "principal_conductivities_W_per_m_K": [26, 27, 28], "isotopically_pure_conductivity_W_per_m_K": 27, "conductivity_in_100_nm_grains_W_per_m_K": 9.9, "conductivity_by_axis_within_one_100_nm_grain_W_per_m_K": {"a": 10, "b": 10, "c": 9.9}, "frequency_below_which_heat_is_carried_in_100_nm_grains_cm-1": {"50%": 101, "90%": 233}, "percent_of_heat_by_the_lowest_three_branches_in_100_nm_grains": 70, "lattice_thermal_diffusivity_mm2_per_s": 13, "isochoric_heat_capacity_MJ_per_m3_K": 2.13, "heat_carriers": {"median_free_path_nm": 210, "median_speed_km_per_s": 4.0, "median_lifetime_ps": 47, "percent_of_heat_capacity_that_carries_half_the_heat": 0.81}, "frequency_below_which_heat_is_carried_cm-1": {"50%": 73, "90%": 133}, "percent_of_heat_by_frequency_cm-1": {"0 to 50": 25, "50 to 75": 26, "75 to 100": 23, "100 to 125": 13, "125 to 150": 6, "150 to 175": 1, "175 to 200": 0, "200 to 225": 1, "over 225": 4}, "percent_of_heat_by_branch": {"1": 39, "2": 26, "3": 23, "4": 3, "5": 2, "6": 1, "7 to 45": 7}, "modes_that_carry_the_most_heat": [{"branch": 3, "at": "q = (1/11, 0, 0)", "equivalent_wavevectors": 2, "frequency_cm-1": 44, "speed_km_per_s": 6.7, "lifetime_ps": 120, "percent_of_heat": 2.2}, {"branch": 1, "at": "q = (1/11, 0, 0)", "equivalent_wavevectors": 2, "frequency_cm-1": 29, "speed_km_per_s": 4.8, "lifetime_ps": 200, "percent_of_heat": 2.1}, {"branch": 1, "at": "q = (1/11, 0, −1/7)", "equivalent_wavevectors": 2, "frequency_cm-1": 34, "speed_km_per_s": 3.7, "lifetime_ps": 360, "percent_of_heat": 1.9}, {"branch": 3, "at": "q = (0, 0, 1/7)", "equivalent_wavevectors": 2, "frequency_cm-1": 45, "speed_km_per_s": 6.4, "lifetime_ps": 100, "percent_of_heat": 1.8}, {"branch": 1, "at": "q = (0, 1/7, −1/7)", "equivalent_wavevectors": 2, "frequency_cm-1": 30, "speed_km_per_s": 4.0, "lifetime_ps": 250, "percent_of_heat": 1.8}, {"branch": 3, "at": "q = (0, 1/7, 0)", "equivalent_wavevectors": 2, "frequency_cm-1": 51, "speed_km_per_s": 6.8, "lifetime_ps": 84, "percent_of_heat": 1.8}, {"branch": 1, "at": "q = (0, 1/7, 0)", "equivalent_wavevectors": 2, "frequency_cm-1": 30, "speed_km_per_s": 4.4, "lifetime_ps": 170, "percent_of_heat": 1.5}, {"branch": 3, "at": "q = (1/11, −1/7, 0)", "equivalent_wavevectors": 2, "frequency_cm-1": 62, "speed_km_per_s": 6.7, "lifetime_ps": 77, "percent_of_heat": 1.4}], "heat_capacity_weighted_anharmonic_linewidth_percent_of_frequency": 0.35, "cubic_forces_at_classical_thermal_displacements_percent_of_harmonic": 11, "four_phonon_percent_of_heat_carrying_phonons_scattering": 1, "tunnelling_percent_of_conductivity": 0}, "ground_state": {"method": "r²SCAN", "program": "dft", "energy_above_hull_meV_per_atom": 0, "magnetic_order": "none"}, "notes_on_the_results": {"notes": ["The direction of the lowest principal value lies 24° from the normal to a and b.", "The conductivity would be 1% higher without four-phonon scattering, and unchanged in the relaxation-time approximation.", "Our own correction for the longest sound waves, which phono3py's mesh samples poorly, gives 14% of the conductivity.", "By the fitted force constants, the lowest optical mode at Γ is 146 cm⁻¹, with 94% of its kinetic energy on Os (94% on Os2); and the lowest mode of the waves that double the cell, at q = (0, 1/2, 0), is 95 cm⁻¹, moving the atoms mostly along c, with 72% of its kinetic energy on Os (72% on Os2) and 28% on P. A mode can be low because its atoms are heavy, so these shares needn't show which atom is held most loosely.", "A separate calculation of its harmonic spectrum, by frozen waves, found no imaginary mode at its own wavevectors."]}, "run_times": {"this_property": ["Drawing of randomly displaced supercells: 2 s on 4 vCPUs (AMD EPYC).", "r²SCAN single point, 136 runs: from 6 s (45 atoms, 12 k-points) to 22 s (75 atoms, 12 k-points) on 16 vCPUs (AMD EPYC), summing to 26 min.", "r²SCAN single point, 10 runs (45 atoms): from 17 s (2×2×2 k-mesh) to 21 s (8 k-points) on 4 vCPUs (AMD EPYC), summing to 3.3 min.", "r²SCAN DFPT permittivity and Born charges with their ground state (15 atoms, 72 k-points, further k-points of its own for the field's response): 68 s on 16 vCPUs (AMD EPYC).", "phono3py and FourPhonon, phonon Boltzmann transport with three-phonon scattering and randomly sampled four-phonon processes, after a fit of force constants to given forces (15 atoms, 539 three-phonon q-points): 11 min on 16 vCPUs (AMD EPYC).", "Together these used 10 vCPU-hours."]}}